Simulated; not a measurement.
{"formula": "C6H17GeN3S3", "space_group": "P-1", "property": "Bader charges", "method": {"name": "r²SCAN+rVV10, with Bader's analysis of the density", "program": "our DFT code", "known_error": "In our tests on over 100 crystals, our DFT code's and VASP's mean charges of an element differed by 0.01 e in the median, and by about 0.3 e at most, in perchlorates, where our DFT code's match a calculation with all the electrons."}, "notes": ["Sites are numbered by element in the order of the structure's list, and are given only where an element's atoms differ by 0.05 e or more.", "A Bader charge is not an oxidation state: in a salt it's usually smaller, and in an alloy it also counts how the atoms share the space.", "Our own script averages the atoms' charges, and gives any maximum of the density on a bond between two like atoms of a non-metal or metalloid to those atoms.", "The remaining notes are on the crystal's structure and ground state.", "In a crystal of molecules, the gap in r²SCAN+rVV10 was typically 35 to 45% narrower than by G₀W₀ in our tests."], "structure": {"cell": {"a": 7.407, "b": 8.076, "c": 10.282, "alpha": 73.72, "beta": 76.42, "gamma": 89.21}, "sites": [["N", "2i", 0.0542, 0.2967, 0.1547], ["N", "2i", 0.1741, 0.9342, 0.2774], ["N", "2i", 0.3477, 0.6932, 0.4653], ["H", "2i", 0.0399, 0.609, 0.8287], ["H", "2i", 0.038, 0.8888, 0.1296], ["H", "2i", 0.0709, 0.2158, 0.6081], ["H", "2i", 0.0772, 0.5851, 0.5652], ["H", "2i", 0.104, 0.6694, 0.31], ["H", "2i", 0.1179, 0.8466, 0.9121], ["H", "2i", 0.1395, 0.9117, 0.7296], ["H", "2i", 0.1309, 0.3429, 0.0512], ["H", "2i", 0.1429, 0.2856, 0.2212], ["H", "2i", 0.114, 0.8052, 0.558], ["H", "2i", 0.2164, 0.0543, 0.0619], ["H", "2i", 0.3742, 0.5957, 0.4156], ["H", "2i", 0.4178, 0.8306, 0.1796], ["H", "2i", 0.4004, 0.6554, 0.554], ["H", "2i", 0.4062, 0.1612, 0.6504], ["H", "2i", 0.4418, 0.0466, 0.1831], ["H", "2i", 0.4174, 0.9536, 0.4347], ["Ge", "2i", 0.4657, 0.5152, 0.8512], ["C", "2i", 0.0404, 0.8706, 0.8313], ["C", "2i", 0.0791, 0.7699, 0.3655], ["C", "2i", 0.1021, 0.996, 0.1523], ["C", "2i", 0.1428, 0.71, 0.4996], ["C", "2i", 0.3752, 0.9197, 0.2437], ["C", "2i", 0.4457, 0.8604, 0.3744], ["S", "2i", 0.2274, 0.3939, 0.8184], ["S", "2i", 0.3494, 0.3443, 0.3455], ["S", "2i", 0.3767, 0.6695, 1.0075]], "relaxed_in": "r²SCAN+rVV10", "starting_structure": "a measured one from the Crystallography Open Database"}, "values": {"mean_charges_e": {"N": -1.12, "H": 0.17, "Ge": 1.41, "C": 0.32, "S": -0.95}, "charges_of_unlike_sites_e": {"N1": -1.16, "N2": -1.09, "N3": -1.12, "H1": 0.47, "H2": 0.04, "H3": 0.04, "H4": 0.08, "H5": 0.02, "H6": 0.08, "H7": 0.02, "H8": 0.47, "H9": 0.47, "H10": 0.04, "H11": 0.05, "H12": 0.46, "H13": 0.02, "H14": 0.47, "H15": 0.07, "H16": 0.07, "H17": 0.05, "C1": 0.3, "C2": 0.35, "C3": 0.34, "C4": 0.29, "C5": 0.34, "C6": 0.28, "S1": -0.99, "S2": -1.0, "S3": -0.88}, "mean_basin_volumes_Å3": {"N": 11.7, "H": 5.4, "Ge": 12.9, "C": 7.7, "S": 33.1}}, "ground_state": {"method": "r²SCAN+rVV10", "program": "our DFT code", "energy_above_hull_meV_per_atom": 87, "magnetic_order": "none"}, "run_times": {"this_property": ["Our DFT code, r²SCAN+rVV10 single point with Bader charges (60 atoms, 75 k-points): 33 s on 16 vCPUs (AMD EPYC)."]}}